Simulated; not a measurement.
{"formula": "Cu2ZnSnSe4", "space_group": "I-4", "property": "surface energy and work function", "of": {"face": "(1 1 0)", "terminations": ["CuSnSe2, with Se at 1.91 Å beneath it as cut", "Se, with CuZn at 0.10 Å beneath it as cut"]}, "method": {"name": "r²SCAN on a slab", "program": "dft", "known_error": "In our r²SCAN tests, work functions were 0.2 eV too low on average and up to 0.7 (37 faces of 16 crystals), and five elements' mean surface energies within 21% of measurement; compounds' are untested."}, "notes": ["The surface stress is rough: in our test on one face of a metal, it went from 0.8 to 1.9 N/m with the mesh and the thickness.", "The cut breaks 4.4 Cu–Se (2.41 to 2.42 Å), 2.2 Sn–Se (2.58 Å) and 2.2 Zn–Se (2.46 Å) bonds per nm², for the two new faces together.", "The slab's two sides differ, so its energy and stress are their means, and any pair of numbers is in the order of the terminations.", "The slab is bare and stoichiometric. A learned potential (PET-OMat) chose its cut and starting positions, from which r²SCAN relaxed it, with its middle held. A reconstruction may have been missed, and no other thickness was tried.", "The values leave out spin–orbit coupling.", "The remaining notes are on the crystal's structure and ground state.", "r²SCAN puts Cu's and Ag's filled d levels too high, so such a compound's gap is typically 0.6 to 1.1 eV too narrow, and can close."], "values": {"mean_surface_energy_J_per_m2": 0.47, "work_function_eV": [5.22, 5.49], "mean_tensile_surface_stress_averaged_over_directions_N_per_m": 0.5, "outer_atoms_move_out_from_slab_middle_A": [{"Se": 0.08, "Sn": 0.09, "Cu": -0.58}, {"Se": -0.04}]}, "structure": {"cell": {"a": 5.7, "c": 11.378}, "sites": [["Cu", "2a", 0, 0, 0], ["Cu", "2c", 0, 0.5, 0.25], ["Zn", "2b", 0, 0, 0.5], ["Sn", "2d", 0, 0.5, 0.75], ["Se", "8g", 0.2333, 0.259, 0.1201]], "relaxed_in": "r²SCAN", "starting_structure": "a calculated one from the Materials Project", "slab": {"atoms": 24, "thickness_A": 12.1, "surface_cell": {"a": 6.97, "b": 6.97, "gamma": 109.4}}}, "ground_state": {"method": "r²SCAN", "program": "dft", "energy_above_hull_meV_per_atom": 6, "magnetic_order": "none"}, "run_times": {"this_property": ["The learned potential PET-OMat, first guess at the structure, which DFT may not use (8 atoms): 10 s on 4 vCPUs (AMD EPYC).", "The learned potential PET-OMat, screening and relaxations of candidate slabs, 3 runs (at most 112 atoms): from 60 s (1 face) to 3.5 min (14 faces) on 16 vCPUs, summing to 6.2 min.", "r²SCAN relaxation in a fixed cell, 6 runs (cell with vacuum): from 5.6 min (24 atoms, 49 k-points, 6 steps) to 50 min (48 atoms, 25 k-points, 6 steps) on 16 vCPUs (AMD EPYC), summing to 1.9 h.", "r²SCAN single point, 11 runs: from 58 s (8 atoms, 1,040 k-points) to 11 min (48 atoms, 49 k-points, cell with vacuum) on 16 vCPUs (AMD EPYC), summing to 48 min.", "r²SCAN single point with band energies, 3 runs (cell with vacuum): from 6.4 min (24 atoms, 80 k-points, bands at 29 k-points) to 39 min (48 atoms, 48 k-points, bands at 17 k-points) on 16 vCPUs (AMD EPYC), summing to 63 min.", "Together these used 62 vCPU-hours.", "These runs were for 6 cuts of its faces together."]}}